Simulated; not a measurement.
{"formula": "LaMgIrO6", "space_group": "P312", "property": "optical response and colour of a metal", "method": {"name": "r²SCAN", "program": "dft", "known_error": "In our tests on 21 metals, its reflectance near 633 nm missed the measured one by 4 percentage points in the median, but by 19 to 28 in copper, TiN and AuAl₂, and in an earlier test by 38 in VN."}, "notes": ["The spectrum is that of independent particles, without local fields or spin–orbit coupling. The free electrons' damping isn't calculated, but taken as 0.1 eV. The transitions between bands are smeared by 0.1 eV, and their lifetimes, which would smooth peaks and dips, are left out.", "A reflectance is a flat surface's at normal incidence, and the colour is that of its mirror reflection in daylight. They and ε are means over polarisations. The film is free-standing and has that mean ε, and the sunlight is AM1.5G. The sphere is far smaller than the wavelength, and a value for a range is a mean over photon energy.", "These are the figures of the magnetic order that is given, and can change much with that order. The plasma energy and colour can be far off if the moments are false. r²SCAN misplaces the f levels of La, so the transitions from or to them are unreliable.", "The lowest plasmon is taken as the first energy at which ε₁ rises through zero with an ε₂ under 2, or under 5 if that zero is sharp. The strongest peak of energy loss can lie far higher.", "The remaining notes are on the crystal's structure and ground state.", "Without a U, r²SCAN can turn an insulating oxide or halide with moments into a metal.", "The magnetic orders were compared without spin–orbit coupling, which is strong on Ir, and can change which is lowest.", "r²SCAN can give a metal moments that are too large, or that the real one lacks, and can choose the wrong order."], "caution": "The crystal's structure or ground state is in some doubt; see the notes after the results.", "structure": {"cell": {"a": 5.208, "c": 5.134}, "sites": [["La", "1a", 0, 0, 0], ["Mg", "1d", "1/3", "2/3", 0.5], ["Ir", "1f", "2/3", "1/3", 0.5], ["O", "6l", 0.3792, 0.0237, 0.7096]], "relaxed_in": "r²SCAN", "starting_structure": "a calculated one from the Alexandria database"}, "values": {"unscreened_plasma_energy_of_free_electrons_eV": 1.16, "least_unscreened_plasma_energy_over_polarisations_eV": 1.03, "polarisation_of_plasmon_and_onset": "along c", "lowest_plasmon_eV": 0.77, "interband_onset_eV": null, "width_of_clear_window_above_plasmon_eV": 0.36, "reflectance_percent": {"450 nm": 39, "550 nm": 40, "633 nm": 31, "650 nm": 30}, "permittivity_at_633_nm": {"ε1": 8.1, "ε2": 6.7}, "interband_ε2": {"0.5 eV": 9.1, "0.75 eV": 0.8, "1 eV": 0.13, "1.25 eV": 1.4, "1.5 eV": 4.6, "2 eV": 7.3, "3 eV": 2.7, "5 eV": 0.26}, "colour_CIELAB": {"L*": 68, "a*": -9, "b*": 1, "C*": 9}, "sunlight_absorbed_by_an_opaque_piece_percent": 69, "daylight_through_a_10_nm_film_percent": 40, "width_of_hyperbolic_range_eV": 0.0, "absorption_of_a_small_sphere_in_water_um2_per_um3": {"400 to 700 nm": 29, "700 to 1350 nm": 2.9}, "mean_interband_ε2_from_800_to_2500_nm": 2.1}, "ground_state": {"method": "r²SCAN", "program": "dft", "energy_above_hull_meV_per_atom": 76, "magnetic_order": "ferromagnetic"}, "notes_on_the_results": {"notes": ["The free electrons' plasma energy is 1.16 eV (1.0 across c and 1.4 along c). The plasmon is given for light polarised along c, where the crystal conducts best. With the transitions between bands, the lowest plasmon lies at 0.77 eV, where that polarisation's ε₁ rises through zero and ε₂, with the free electrons' part, is 0.84. By axis, the lowest plasmons are: 0.79 eV across c and 0.77 eV along c.", "Up to 8 eV, the mean ε₂ of the transitions between bands has local peaks of 12 at 2.3 eV, 1.6 at 4.0 eV and 5.9 at 6.4 eV. For light polarised along c, the ε₂ of the transitions between bands is already over 1 at 0.3 eV, the lowest energy that is looked at, so no onset is given. But it falls under 1 higher up. Counting only energies below 5 eV, it stays there longest from 0.70 eV, and that stretch ends at 1.13 eV. It stays under 1 from the plasmon up to 1.13 eV, which is a clear window of 0.36 eV.", "At 633 nm, depending on the polarisation, it reflects 32% across c and 29% along c, a contrast of 3 points.", "Between 0.5 and 5 eV, a small sphere of it in water absorbs with its most prominent peak at 2.91 eV, where its cross-section for each volume is 61 μm² per μm³ and ε is −1.7 + 3.1i for the polarisation that absorbs most. The sphere's plasmon needs ε₁ near −3.5 and a small ε₂.", "From 2.39 eV to 2.49 eV, ε₁ is negative for one polarisation and positive for another. But to count as hyperbolic it has to be larger in size than ε₂ in both, and no such range is 0.05 eV wide. Within that stretch it comes nearest at 2.42 eV, where ε is −0.73 + 9.9i across c and 0.53 + 9.5i along c.", "The remaining notes are on the crystal's structure and ground state.", "The Ir ions lie on a symmetry axis and, by a rough count from the net moment, may have their d level partly filled. Uniform strains that split it led to no clearly lower state, but no run started from a Jahn–Teller distortion that alternates from ion to ion. So r²SCAN could have missed a gap that needs such a distortion, or an order of the orbitals or charges."]}, "run_times": {"this_property": ["r²SCAN single point with independent-particle optics (9 atoms, 1,536 k-points, 56 empty bands, spin-polarised): 8.0 min on 16 vCPUs (AMD EPYC)."]}}